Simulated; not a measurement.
{"formula": "NaBO2", "space_group": "R-3c", "property": "lattice thermal conductivity", "of": {"temperature_K": 600}, "method": {"name": "the phonons' Boltzmann equation with three-phonon, four-phonon and isotope scattering, and wave-like tunnelling between branches, on forces from r²SCAN", "program": "The DFT code, phono3py 4.13 and FourPhonon 1.3, with our own scripts for the force constants", "known_error": "In our tests near 300 K, some in PBEsol, crystals that were too anharmonic for this method or had imaginary modes came out at 0.3 to 4 times the measured value."}, "notes": ["The crystal is taken as perfectly ordered, and any mixing of its elements on one kind of site, as in a solid solution, would usually lower the conductivity, and greatly if their masses differ widely.", "An element's sites are numbered in the order in which the structure lists them.", "Wavevectors q are in the reciprocal axes of the conventional cell. After ≡ comes the shortest equivalent one.", "The remaining notes are on the crystal's structure and ground state.", "The gap in r²SCAN is typically 20 to 30% too narrow, by our tests."], "caution": "Some of these results are doubtful; see the notes after them.", "values": {"conductivity_W_per_m_K": null}, "structure": {"cell": {"a": 11.861, "c": 6.346}, "sites": [["Na", "18e", 0.4376, 0, 0.25], ["B", "18e", 0.1213, 0, 0.25], ["O", "18e", 0.2315, 0, 0.25], ["O", "18e", 0.8834, 0, 0.25]], "relaxed_in": "r²SCAN", "starting_structure": "a calculated one from the Materials Project"}, "ground_state": {"method": "r²SCAN", "program": "dft", "energy_above_hull_meV_per_atom": 0, "magnetic_order": "none"}, "notes_on_the_results": {"notes": ["The conductivity isn't settled, since the calculation gives its phonons a mean width of 14.5% of their frequencies, which is too wide for the method, whose limit is 8%. That width may be the method's error, since the crystal has stiff bonds, with phonons up to 1587 cm⁻¹, and where such bonds swing, as in a molecular ion, this method can overstate four-phonon scattering. Without four-phonon scattering, whose calculated rates are unsure once they are so high, the mean width would be 6.2%. The fitted force constants give no imaginary phonon.", "The solution itself came to 0.94 W/(m K), as a mean over directions. That and the figures below may be far off, and count as no values. In our tests, crystals that were too anharmonic mostly came out at 0.4 to 0.9 times their measured conductivities, but CuI at 4 times. The force constants were fitted to the forces in 58 randomly displaced supercells, with Born charges found by perturbation theory with r²SCAN.", "By direction, the solution came to 1.05 W/(m K) in the plane of a and b, and 0.72 along c.", "The heat capacity is 3.23 MJ/(m³ K). In displacements as large as classical thermal motion's, the cubic forces are 20% of the harmonic ones. The strongest bonds set that figure, which says little of a loosely held atom. Over all the modes, most of which carry little heat, the phonons' widths are on average 14.5% of their frequencies, and would be 6.2% without four-phonon scattering. Four-phonon collisions make 33% of the scattering of those that carry the heat.", "Half of the heat is carried by phonons below 74 cm⁻¹, and nine tenths below 710, in a spectrum that reaches 1587 and whose widest gap runs from 773 to 962. Half is carried by free paths of over 1.5 nm, in modes that hold 1.3% of the heat capacity. Half is carried by phonons that are faster than 2.6 km/s, and half by those that live longer than 0.47 ps. These medians follow whichever modes still carry the heat, so more scattering can raise them.", "By frequency, in steps of 100 cm⁻¹ from zero, the shares of the heat are 67, 15, 4, 0, 0, 0, 2, 7, 0 and 0%, with 5% above 1000. By branch, counted from the lowest at each wavevector, the first 6 carry 26, 25, 14, 3, 4 and 1%, and the other 66 together 28%.", "These are the 8 modes with the largest shares of the heat on this mesh of 189 wavevectors, each with its number of equivalent wavevectors, its frequency, speed and lifetime, and their joint share: branch 1 at q = (1/3, 0, 0), ×6, 29 cm⁻¹, 2.6 km/s, 3.1 ps, 6.1%; branch 3 at q = (0, 0, 1/7), ×2, 35 cm⁻¹, 4.5 km/s, 3.3 ps, 4.3%; branch 2 at q = (1/3, 0, 0), ×6, 39 cm⁻¹, 3.8 km/s, 0.83 ps, 3.5%; branch 3 at q = (1/3, 0, 1/7), ×6, 74 cm⁻¹, 4.9 km/s, 0.62 ps, 3.4%; branch 1 at q = (0, 0, 1/7), ×2, 20 cm⁻¹, 2.6 km/s, 7.2 ps, 3.1%; branch 2 at q = (0, 0, 1/7), ×2, 20 cm⁻¹, 2.6 km/s, 7.2 ps, 3.1%; branch 2 at q = (0, 1/3, 1/7), ×6, 43 cm⁻¹, 3.5 km/s, 0.90 ps, 2.5%; branch 1 at q = (1/3, 0, 1/7), ×6, 38 cm⁻¹, 2.9 km/s, 1.2 ps, 2.4%. The modes nearest Γ also stand for the longer waves that the mesh misses, so their shares, and those of the lowest frequencies, depend on the mesh. The four-phonon rates are sampled at random, so the lifetime and share of a mode that is scattered mostly that way can be far off.", "It would be 27% higher without four-phonon scattering, 3% higher with one isotope of each element, and the same by relaxation times. Tunnelling between modes gives 62% of it, or 0.58 W/(m K), which is left out of the shares of the heat above. Our own correction for the longest sound waves, which phono3py's mesh samples poorly, gives 5% of the conductivity. In grains of 100 nm, whose walls scatter every phonon, it is 0.93 W/(m K), or 99% as much. That includes 0.58 W/(m K) of tunnelling, which was calculated again with the walls' scattering added to the modes' widths. Of the heat in those grains, tunnelling aside, half is carried below 74 cm⁻¹ and nine tenths below 715, and the lowest three branches carry 63%. With tunnelling, the conductivity within such a grain is 1.04 W/(m K) along a, 1.04 along b and 0.70 along c. Tunnelling isn't calculated again for the mean values without four-phonon scattering and with one isotope of each element, but is held at 0.58 W/(m K).", "By the fitted force constants, the lowest optical mode at Γ is 66 cm⁻¹, moving the atoms mostly perpendicular to c, with 83% of its kinetic energy on O (68% on O1 and 15% on O2) and 11% on B; and the lowest mode of the waves that double the cell, at q = (0, 1/2, 1) ≡ (1/2, 1/2, 0), is 63 cm⁻¹, moving the atoms mostly along c, with 55% of its kinetic energy on O (35% on O1 and 21% on O2) and 36% on Na. A mode can be low because its atoms are heavy, so these shares needn't show which atom is held most loosely.", "At 600 K its phonons are strongly damped. Heat then also shifts their frequencies, which is left out, and can change the value by a third or more. The widths and the four-phonon share may be too high, and the conductivity too low, since the crystal has stiff bonds, with phonons up to 1587 cm⁻¹, and where such bonds swing, as in a molecular ion, this method can overstate four-phonon scattering.", "A separate calculation of its harmonic spectrum, by frozen waves, found no imaginary mode at its own wavevectors."]}, "run_times": {"this_property": ["Drawing of randomly displaced supercells: 2 s on 4 vCPUs (AMD EPYC).", "r²SCAN single point, 44 runs: from 7 s (120 atoms, 2 k-points) to 26 s (120 atoms, 9 k-points) on 16 vCPUs (AMD EPYC), summing to 7.9 min.", "r²SCAN single point, 18 runs: from 10 s (72 atoms, 2 k-points) to 18 s (96 atoms, 2 k-points) on 4 vCPUs (AMD EPYC), summing to 4.4 min.", "r²SCAN DFPT permittivity and Born charges with their ground state (24 atoms, 54 k-points, further k-points of its own for the field's response): 11 s on 16 vCPUs (AMD EPYC).", "phono3py and FourPhonon, phonon Boltzmann transport with three-phonon scattering and randomly sampled four-phonon processes, after a fit of force constants to given forces (24 atoms, 189 three-phonon q-points): 3.0 min on 16 vCPUs (AMD EPYC).", "Together these used 3.2 vCPU-hours."]}}